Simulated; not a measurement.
{"material": "amorphous Dy₀.₉Zr₀.₁O₁.₅₅ on InSb", "family": "amorphous insulators on silicon, germanium and other cubic channels", "design": {"channel": "InSb", "host": "Dy", "guest": "Zr", "share": 0.1, "nitrogen": 0}, "what": "band alignment of amorphous Dy₀.₉Zr₀.₁O₁.₅₅ and InSb(001), as the mean of 10 stacks", "method": "A stack is periodic, with two abrupt interfaces on InSb(001), and has no native oxide, interlayer, hydrogen or fixed charge. Both of the channel's faces end in In. The insulator has just enough extra anions to take the electrons of the faces' cut bonds. The insulator was melted and quenched between the faces by the learned potential PET-MAD, with every mass set to 25 u, under restraints that keep the channel whole, its back bonds free of anions, the anions apart and the film unpolarised. Then r²SCAN relaxed it for up to about eight steps at one k-point, with the channel's inner planes held, and lined up the two sides by the potentials at their atoms. The insulator's edges are medians over 6 cells of the glass alone, which PET-MAD quenched and r²SCAN relaxed. They are from PBE0 with 1/ε∞ of exact exchange, in one snapshot of PET-MAD's zero-point and 300 K vibrations. The channel's edges are HSE06's at r²SCAN's lattice, with the valence edge raised as spin–orbit coupling raises r²SCAN's. The code is our DFT code, but for the channel's lattice and spin–orbit shift and the glass's ε∞, which are VASP's. The optical permittivity is from r²SCAN in VASP.", "check_against_measurements": {"summary": "This method failed its check, against internal photoemission from one group on 12 channels and photoemission from seven groups on silicon. Between channels, a change in the insulator's conduction edge over the channel's valence edge was 0.68 eV off (root mean square), where 0.5 was allowed and predicting no change gives 0.70. A change of insulator was 0.69 eV off for electrons, against 0.64, and 0.87 for holes, against 0.92. Without silica, both were about twice as far off as predicting no change. Against internal photoemission, the conduction edges of insulators other than silica lay 0.5 eV too low on silicon, on average, and 0.5 eV too high on germanium. Barriers for holes were 0.7 eV too high on average, and Al₂O₃'s and HfO₂'s on silicon 0.9 to 2.3 eV too high. Nine of the alloy channels weren't compared, SiGe among them. The channel's gap, which the barrier for electrons subtracts, is unchecked, as are the density, the permittivity and the bonds.", "properties": {}}, "known_limit": "Where our DFT code holds a lanthanide's 4f shell in the core, it uses pslibrary's PAW files with an added f projector. That projector was set by agreement with VASP, so a repeat in VASP isn't wholly independent.", "caveats": ["The potential feels no long-range field, and it sets where the ions near the interface end up, and so the interface's dipole. Melting eight pairs again in r²SCAN moved their mean barriers by up to 0.7 eV, and the standard errors leave that out.", "A stack has a gap if r²SCAN gives it over 0.3 eV at its one k-point. The others are averaged in, and the mean is unsound if they are the majority.", "The learned potential treated Dy as Y. DFT has Dy with its 4f shell in the core, so the edges leave out any 4f levels.", "By our own rule, a cell is partly crystallised if its cations' strongest Bragg peak is over half a perfect crystal's. Glassy ones have 0.15 to 0.4 of it, and some lie between.", "The hybrid's gaps of these glasses can miss those of real films by about 2 eV either way. Silica's is 9.9 eV against a measured 8.9 (Afanas'ev and Stesmans, 2000)."], "caution": "Some of these results are doubtful; see the notes after them.", "percent_of_stacks_with_a_gap": 100.0, "channel_gap_ev": 0.017, "values": {"electron_barrier_ev": 2.886, "hole_barrier_ev": 2.437, "insulator_gap_ev": 5.34, "density_g_cm3": 7.903, "optical_permittivity": 3.871}, "standard_errors_of_sampling": {"electron_barrier_ev": 0.163, "hole_barrier_ev": 0.093, "insulator_gap_ev": 0.162, "density_g_cm3": 0.043, "optical_permittivity": 0.019}, "standard_deviation_between_stacks_ev": 0.219, "with_the_glass_edges_from": {"r2scan": {"electron_barrier_ev": 2.353, "hole_barrier_ev": 1.533}, "hse06": {"electron_barrier_ev": 2.689, "hole_barrier_ev": 2.19}, "dielectric_dependent_pbe0_at_rest": {"electron_barrier_ev": 3.059, "hole_barrier_ev": 2.628}}, "partly_crystallised_but_counted_with_the_rest": {"stacks": "0 of 10", "cells_of_the_glass": "1 of 6"}, "definitions": "The barrier for holes is the channel's valence edge less the insulator's, and that for electrons is the insulator's conduction edge less the channel's. By our own rule, the glass's valence edge passes over one filled level for every 20 anions, which in oxides usually puts it 0.2 to 0.7 eV under the highest, and with nitrogen can put it further. Its conduction edge passes over up to as many empty levels that are spread over fewer than ten atoms.", "notes_on_the_results": {"caveats": ["The channel has next to no gap in this calculation, and any that the real one has would lower the barrier for electrons."]}, "run_times": ["r²SCAN and HSE06 on the channel's crystal in our DFT code (8 atoms): 59 s on 16 vCPUs (AMD EPYC).", "melt, quench and vibrations of the glass with PET-MAD, 6 runs (97 atoms): 783 to 2,592 s each on 4 vCPUs (AMD EPYC, Intel Xeon).", "r²SCAN relaxation of the glass in our DFT code, 6 runs (97 atoms): 137 to 662 s each on 16 vCPUs (AMD EPYC, Intel Xeon).", "levels of the glass in our DFT code, once with HSE06 and twice with dielectric-dependent PBE0, 6 runs (97 atoms): 318 to 1,573 s each on 16 vCPUs (Intel Xeon).", "melt and quench of the insulator on the channel with PET-MAD, 10 runs (271 atoms): 553 to 1,499 s each on 16 vCPUs (AMD EPYC, Intel Xeon).", "r²SCAN relaxation of the stack in our DFT code, 10 runs (271 atoms): 380 to 994 s each on 16 vCPUs (Intel Xeon)."]}